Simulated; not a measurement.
{"formula": "SrRhTeO6", "space_group": "P-31c", "property": "band gap", "method": {"name": "HSE06, without phonons or spin–orbit coupling", "program": "dft", "known_error": "In our one test on a magnet of a 4d or 5d metal HSE06's gap was about 2 eV wider than the measured one, and in 44 magnetic insulators of 3d metals it missed by 0.7 eV on average."}, "notes": ["The least direct gap is taken within one spin.", "HSE06 with spin–orbit coupling isn't set up here for magnets.", "Spin–orbit coupling, which is left out, may change this gap.", "An atomic sphere holds only a third to three quarters of a 4d or 5d ion's spin.", "The remaining notes are on the crystal's structure and ground state.", "The magnetic orders were compared without spin–orbit coupling, which is strong on Rh, and can change which is lowest.", "r²SCAN can choose the wrong magnetic order, or give one to a crystal that really has none."], "caution": "Some of these results are doubtful; see the notes after them.", "structure": {"cell": {"a": 5.209, "c": 10.8}, "sites": [["Sr", "2b", 0, 0, 0], ["Rh", "2c", "1/3", "2/3", 0.25], ["Te", "2d", "2/3", "1/3", 0.25], ["O", "12i", 0.0073, 0.3778, 0.6494]], "relaxed_in": "r²SCAN", "starting_structure": "a calculated one from the Alexandria database"}, "values": {"band_gap_eV": 1.8, "gap_type": "indirect", "valence_top_at": "M", "conduction_bottom_at": "Γ", "least_direct_gap_eV": 1.89, "least_direct_gap_at": "M", "band_gap_with_spin_orbit_eV": null, "sizes_of_the_largest_moments_within_atomic_spheres_μB": {"Rh": 0.55, "O": 0.12}}, "ground_state": {"method": "r²SCAN", "program": "dft", "energy_above_hull_meV_per_atom": 9, "band_gap_eV": 0.32, "band_gap_with_spin_orbit_eV": 0.31, "magnetic_order": "ferromagnetic", "kind_of_order_is_decided_in_this_method": false}, "notes_on_the_results": {"notes": ["Both edges belong to the minority spin.", "HSE06 can hold up moments and open a false gap in a compound of a 4d or 5d metal that is really a metal, as many ruthenates and molybdates are.", "The remaining notes are on the crystal's structure and ground state.", "The magnetic order is undecided, since the lowest states are too close to rank with confidence.", "The gap depends on the order: in r²SCAN and on the same k-points, another state, with opposed spins and no net moment, has a gap that is 0.10 eV wider.", "A distortion to a lower symmetry strains the crystal by up to 1.5% and shifts atoms by up to 0.04 Å, which is averaged out in the structure that is given."]}, "run_times": {"this_property": ["HSE06 single point with band energies (18 atoms, 30 k-points, bands at 6 k-points, spin-polarised): 47 s on 16 vCPUs (AMD EPYC)."]}}